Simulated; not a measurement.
{"series": "Zn0.67Mg0.33O with 1 X on cation sites and 1 cation vacancy, in a cell of 48 formula units, stress-free", "what_changes": "the element X", "about": "These values are gathered from the members' own records, and the series may have further members that aren't given here. A pair of members is compared in the methods that have both. The methods disagree on it if two put it in opposite orders, each by more than any stated margin, and it's otherwise too close to tell if one is within that margin. Signs are counted likewise. A percentage is null where the mean size is within the margin. Agreement between methods doesn't show that they're right.", "quantities": [{"quantity": "the rock salt phase's energy over the wurtzite phase's, in meV per formula unit", "methods_and_checks": ["DFT, from structures that the learned potential PET-MAD proposed. Each semilocal functional has its own relaxations, and any other method is a single point on those of r²SCAN+rVV10. Rock salt's cations are always quasi-random. The nearest checks against measurements follow, for r²SCAN+rVV10. The dopant's share past which rock salt is lower than wurtzite, against where it first appears in films: 33% off on 4 values (mark 25%). This missed our marks. It's 49% against 35 to 40% in AlScN, 37% against 58% in ZnMgO, and 19% against 30% in AlCrN."], "members": [{"member": "Si", "r²SCAN+rVV10": -9.9, "r²SCAN": 38.8, "PBEsol": 42.4, "LDA": 16.1, "HSE06": 86.6}, {"member": "Ge", "r²SCAN+rVV10": -19.9, "r²SCAN": 29.3, "PBEsol": 36.0, "LDA": 10.3, "HSE06": 80.4}, {"member": "Sn", "r²SCAN+rVV10": -23.9, "r²SCAN": 24.0, "PBEsol": 33.1, "LDA": 9.4, "HSE06": 73.1}, {"member": "Ti", "r²SCAN+rVV10": -20.3, "r²SCAN": 28.9, "PBEsol": 38.1, "LDA": 11.9, "HSE06": 79.5}, {"member": "Zr", "r²SCAN+rVV10": -17.4, "r²SCAN": 30.4, "PBEsol": 37.9, "LDA": 14.0, "HSE06": 79.1}, {"member": "Hf", "r²SCAN+rVV10": -19.2, "r²SCAN": 28.8, "PBEsol": 36.8, "LDA": 13.0, "HSE06": 77.7}, {"member": "Ce", "r²SCAN+rVV10": -4.0, "r²SCAN": 42.6, "PBEsol": 47.1, "LDA": 25.6, "HSE06": 89.1}], "agreement": {"margin": 2.0, "all methods": {"on_each_member's_sign": {"agree": 0, "disagree": 7}, "on_each_pair's_order": {"agree": 14, "disagree": 1, "too_close_to_tell": 6}}, "r²SCAN against r²SCAN+rVV10": {"on_each_member's_sign": {"agree": 0, "disagree": 7}, "on_each_pair's_order": {"agree": 15, "disagree": 0, "too_close_to_tell": 6}, "mean_difference": 48.2, "mean_absolute_difference_as_percent_of_the_mean_size": 294.4, "mean_absolute_difference_in_changes_between_members_as_percent_of_their_mean_size": 13.7}, "PBEsol against r²SCAN+rVV10": {"on_each_member's_sign": {"agree": 0, "disagree": 7}, "on_each_pair's_order": {"agree": 15, "disagree": 0, "too_close_to_tell": 6}, "mean_difference": 55.1, "mean_absolute_difference_as_percent_of_the_mean_size": 336.8, "mean_absolute_difference_in_changes_between_members_as_percent_of_their_mean_size": 38.6}, "LDA against r²SCAN+rVV10": {"on_each_member's_sign": {"agree": 0, "disagree": 7}, "on_each_pair's_order": {"agree": 16, "disagree": 0, "too_close_to_tell": 5}, "mean_difference": 30.7, "mean_absolute_difference_as_percent_of_the_mean_size": 187.5, "mean_absolute_difference_in_changes_between_members_as_percent_of_their_mean_size": 35.1}, "HSE06 against r²SCAN+rVV10": {"on_each_member's_sign": {"agree": 0, "disagree": 7}, "on_each_pair's_order": {"agree": 15, "disagree": 0, "too_close_to_tell": 6}, "mean_difference": 97.2, "mean_absolute_difference_as_percent_of_the_mean_size": 593.5, "mean_absolute_difference_in_changes_between_members_as_percent_of_their_mean_size": 34.6}}}, {"quantity": "the wurtzite phase's gap, in eV", "methods_and_checks": ["DFT, from structures that the learned potential PET-MAD proposed. Each semilocal functional has its own relaxations, and any other method is a single point on those of r²SCAN+rVV10. The gap counts a defect's level. The nearest checks against measurements follow. The HSE06 gap, against AlScN, AlBN, AlYN and ZnMgO films: 12% off on 13 values (mark 10%); the changes are 39% off; 7 of 8 go the right way. This missed our marks."], "members": [{"member": "Si", "r²SCAN+rVV10": 1.54, "r²SCAN": 1.56, "PBEsol": 1.0, "LDA": 1.1, "HSE06": 2.75}, {"member": "Ge", "r²SCAN+rVV10": 1.66, "r²SCAN": 1.69, "PBEsol": 1.12, "LDA": 1.22, "HSE06": 2.89}, {"member": "Sn", "r²SCAN+rVV10": 1.62, "r²SCAN": 1.59, "PBEsol": 1.03, "LDA": 1.16, "HSE06": 2.85}, {"member": "Ti", "r²SCAN+rVV10": 1.77, "r²SCAN": 1.8, "PBEsol": 1.23, "LDA": 1.34, "HSE06": 3.0}, {"member": "Zr", "r²SCAN+rVV10": 1.87, "r²SCAN": 1.87, "PBEsol": 1.3, "LDA": 1.42, "HSE06": 3.13}, {"member": "Hf", "r²SCAN+rVV10": 1.86, "r²SCAN": 1.87, "PBEsol": 1.29, "LDA": 1.41, "HSE06": 3.12}, {"member": "Ce", "r²SCAN+rVV10": 1.46, "r²SCAN": 1.42, "PBEsol": 1.27, "LDA": 1.31, "HSE06": 2.99}], "agreement": {"margin": 0.03, "all methods": {"on_each_member's_sign": {"agree": 7, "disagree": 0}, "on_each_pair's_order": {"agree": 13, "disagree": 4, "too_close_to_tell": 4}}, "r²SCAN against r²SCAN+rVV10": {"on_each_member's_sign": {"agree": 7, "disagree": 0}, "on_each_pair's_order": {"agree": 19, "disagree": 0, "too_close_to_tell": 2}, "mean_difference": 0.00286, "mean_absolute_difference_as_percent_of_the_mean_size": 1.4, "mean_absolute_difference_in_changes_between_members_as_percent_of_their_mean_size": 17.3}, "PBEsol against r²SCAN+rVV10": {"on_each_member's_sign": {"agree": 7, "disagree": 0}, "on_each_pair's_order": {"agree": 13, "disagree": 4, "too_close_to_tell": 4}, "mean_difference": -0.506, "mean_absolute_difference_as_percent_of_the_mean_size": 30.1, "mean_absolute_difference_in_changes_between_members_as_percent_of_their_mean_size": 63.9}, "LDA against r²SCAN+rVV10": {"on_each_member's_sign": {"agree": 7, "disagree": 0}, "on_each_pair's_order": {"agree": 16, "disagree": 3, "too_close_to_tell": 2}, "mean_difference": -0.403, "mean_absolute_difference_as_percent_of_the_mean_size": 23.9, "mean_absolute_difference_in_changes_between_members_as_percent_of_their_mean_size": 48.5}, "HSE06 against r²SCAN+rVV10": {"on_each_member's_sign": {"agree": 7, "disagree": 0}, "on_each_pair's_order": {"agree": 16, "disagree": 3, "too_close_to_tell": 2}, "mean_difference": 1.28, "mean_absolute_difference_as_percent_of_the_mean_size": 76.0, "mean_absolute_difference_in_changes_between_members_as_percent_of_their_mean_size": 52.0}}}, {"quantity": "the barrier to uniform reversal by the layered hexagonal structure, in meV per formula unit", "methods_and_checks": ["DFT, from structures that the learned potential PET-MAD proposed. Each semilocal functional has its own relaxations, and any other method is a single point on those of r²SCAN+rVV10. A barrier is its top over the starting state, so it leaves out the larger climb from any lower structure on the way. Barriers have no measured values. The nearest checks against measurements follow, for r²SCAN+rVV10. The steepest slope of a uniform reversal's energy against its polarisation, in stress-free cells, against alloy films' coercive fields: 4.0 times as large on 9 values (mark 50%). This missed our marks. In clamped AlScN it's 6 times. Films switch by nuclei and moving walls. That slope's relative changes, against those of coercive fields: the changes are 39% off; 12 of 14 go the right way. This met our marks."], "members": [{"member": "Si", "r²SCAN+rVV10": 43.7, "r²SCAN": 52.2, "PBEsol": 50.4, "LDA": 46.1, "HSE06": 62.1}, {"member": "Ge", "r²SCAN+rVV10": 37.0, "r²SCAN": 46.0, "PBEsol": 45.0, "LDA": 40.3}, {"member": "Sn", "r²SCAN+rVV10": 20.8, "r²SCAN": 28.1, "PBEsol": 28.8, "LDA": 25.8, "HSE06": 35.3}, {"member": "Ti", "r²SCAN+rVV10": 30.2, "r²SCAN": 38.8, "PBEsol": 38.8, "LDA": 33.8, "HSE06": 48.2}, {"member": "Zr", "r²SCAN+rVV10": 25.8, "r²SCAN": 33.2, "PBEsol": 33.2, "LDA": 30.8, "HSE06": 40.9}, {"member": "Hf", "r²SCAN+rVV10": 24.5, "r²SCAN": 31.8, "PBEsol": 32.1, "LDA": 29.6, "HSE06": 39.8}, {"member": "Ce", "note": "Its own record lists a doubt. The free path reaches the same state as the route by the layered hexagonal structure over a lower top whose rows are also in step, so that band's barrier may be only an upper bound. The rest of the free path needn't be uniform, though.", "r²SCAN": 62.7, "PBEsol": 61.0, "LDA": 57.4, "HSE06": 75.8}]}, {"quantity": "the barrier on the lowest free path found, in meV per formula unit", "methods_and_checks": ["DFT, from structures that the learned potential PET-MAD proposed. Each semilocal functional has its own relaxations, and any other method is a single point on those of r²SCAN+rVV10. A barrier is its top over the starting state, so it leaves out the larger climb from any lower structure on the way. On a free path the rows of atoms needn't reverse in step, so its barrier depends on the cell's size. The main method is r²SCAN+rVV10. The other methods have only the saddle that is highest in the main one. Barriers have no measured values. The nearest checks against measurements follow, for r²SCAN+rVV10. The steepest slope of a uniform reversal's energy against its polarisation, in stress-free cells, against alloy films' coercive fields: 4.0 times as large on 9 values (mark 50%). This missed our marks. In clamped AlScN it's 6 times. Films switch by nuclei and moving walls. That slope's relative changes, against those of coercive fields: the changes are 39% off; 12 of 14 go the right way. This met our marks."], "members": [{"member": "Si", "r²SCAN+rVV10": 36.8, "r²SCAN": 44.9, "PBEsol": 44.5, "LDA": 40.7, "HSE06": 53.9}, {"member": "Ge", "r²SCAN+rVV10": 31.0, "r²SCAN": 39.8, "PBEsol": 39.8, "LDA": 35.2, "HSE06": 49.9}, {"member": "Sn", "r²SCAN+rVV10": 19.5, "r²SCAN": 27.0, "PBEsol": 27.7, "LDA": 24.5, "HSE06": 34.8}, {"member": "Ti", "r²SCAN+rVV10": 26.3, "r²SCAN": 34.4, "PBEsol": 34.5, "LDA": 29.7, "HSE06": 43.6}, {"member": "Zr", "r²SCAN+rVV10": 23.5, "r²SCAN": 30.8, "PBEsol": 30.8, "LDA": 28.1, "HSE06": 38.7}, {"member": "Hf", "r²SCAN+rVV10": 22.1, "r²SCAN": 29.4, "PBEsol": 29.7, "LDA": 26.9, "HSE06": 37.7}, {"member": "Ce", "note": "Its rows are in step at its top.", "r²SCAN+rVV10": 49.1, "r²SCAN": 56.0, "PBEsol": 53.6, "LDA": 52.7, "HSE06": 63.5}], "agreement": {"margin": 2.0, "all methods": {"on_each_member's_sign": {"agree": 7, "disagree": 0}, "on_each_pair's_order": {"agree": 18, "disagree": 0, "too_close_to_tell": 3}}, "r²SCAN against r²SCAN+rVV10": {"on_each_member's_sign": {"agree": 7, "disagree": 0}, "on_each_pair's_order": {"agree": 20, "disagree": 0, "too_close_to_tell": 1}, "mean_difference": 7.71, "mean_absolute_difference_as_percent_of_the_mean_size": 25.9, "mean_absolute_difference_in_changes_between_members_as_percent_of_their_mean_size": 6.4}, "PBEsol against r²SCAN+rVV10": {"on_each_member's_sign": {"agree": 7, "disagree": 0}, "on_each_pair's_order": {"agree": 19, "disagree": 0, "too_close_to_tell": 2}, "mean_difference": 7.47, "mean_absolute_difference_as_percent_of_the_mean_size": 25.1, "mean_absolute_difference_in_changes_between_members_as_percent_of_their_mean_size": 12.2}, "LDA against r²SCAN+rVV10": {"on_each_member's_sign": {"agree": 7, "disagree": 0}, "on_each_pair's_order": {"agree": 19, "disagree": 0, "too_close_to_tell": 2}, "mean_difference": 4.21, "mean_absolute_difference_as_percent_of_the_mean_size": 14.2, "mean_absolute_difference_in_changes_between_members_as_percent_of_their_mean_size": 6.3}, "HSE06 against r²SCAN+rVV10": {"on_each_member's_sign": {"agree": 7, "disagree": 0}, "on_each_pair's_order": {"agree": 20, "disagree": 0, "too_close_to_tell": 1}, "mean_difference": 16.3, "mean_absolute_difference_as_percent_of_the_mean_size": 54.6, "mean_absolute_difference_in_changes_between_members_as_percent_of_their_mean_size": 15.5}}}, {"quantity": "the polarisation that reverses by the layered hexagonal structure, in μC/cm²", "methods_and_checks": ["DFT, from structures that the learned potential PET-MAD proposed. Each semilocal functional has its own relaxations, and any other method is a single point on those of r²SCAN+rVV10. The nearest checks against measurements follow, for r²SCAN+rVV10. The polarisation, against the remanent one of AlScN, AlBN, AlYN, AlGdN, GaScN and ZnMgO films: 7% off on 15 values (mark 10%); the changes are 37% off; 6 of 6 go the right way. This met our marks."], "members": [{"member": "Si", "r²SCAN+rVV10": 81.9, "r²SCAN": 81.7, "PBEsol": 82.0, "LDA": 84.3}, {"member": "Ge", "r²SCAN+rVV10": 80.6, "r²SCAN": 80.4, "PBEsol": 80.8, "LDA": 82.8}, {"member": "Sn", "r²SCAN+rVV10": 72.8, "r²SCAN": 73.8, "PBEsol": 74.0, "LDA": 75.2}, {"member": "Ti", "r²SCAN+rVV10": 79.3, "r²SCAN": 79.5, "PBEsol": 80.0, "LDA": 81.7}, {"member": "Zr", "r²SCAN+rVV10": 71.4, "r²SCAN": 71.9, "PBEsol": 72.2, "LDA": 73.9}, {"member": "Hf", "r²SCAN+rVV10": 71.3, "r²SCAN": 71.8, "PBEsol": 72.1, "LDA": 73.8}, {"member": "Ce", "r²SCAN+rVV10": 85.4, "r²SCAN": 85.1, "PBEsol": 85.6, "LDA": 87.9}], "agreement": {"margin": 0.3, "all methods": {"on_each_member's_sign": {"agree": 7, "disagree": 0}, "on_each_pair's_order": {"agree": 20, "disagree": 0, "too_close_to_tell": 1}}, "r²SCAN against r²SCAN+rVV10": {"on_each_member's_sign": {"agree": 7, "disagree": 0}, "on_each_pair's_order": {"agree": 20, "disagree": 0, "too_close_to_tell": 1}, "mean_difference": 0.214, "mean_absolute_difference_as_percent_of_the_mean_size": 0.5, "mean_absolute_difference_in_changes_between_members_as_percent_of_their_mean_size": 8.4}, "PBEsol against r²SCAN+rVV10": {"on_each_member's_sign": {"agree": 7, "disagree": 0}, "on_each_pair's_order": {"agree": 20, "disagree": 0, "too_close_to_tell": 1}, "mean_difference": 0.571, "mean_absolute_difference_as_percent_of_the_mean_size": 0.7, "mean_absolute_difference_in_changes_between_members_as_percent_of_their_mean_size": 7.2}, "LDA against r²SCAN+rVV10": {"on_each_member's_sign": {"agree": 7, "disagree": 0}, "on_each_pair's_order": {"agree": 20, "disagree": 0, "too_close_to_tell": 1}, "mean_difference": 2.41, "mean_absolute_difference_as_percent_of_the_mean_size": 3.1, "mean_absolute_difference_in_changes_between_members_as_percent_of_their_mean_size": 1.7}}}]}